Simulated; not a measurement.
{"formula": "Gd3Ga5O12", "space_group": "Ia-3d", "property": "relaxed structure and ground state", "method": {"name": "RPBE", "program": "dft", "in_general": "The crystal is relaxed with density functional theory in a plane-wave PAW code, using RPBE, a GGA functional, with spin. DFT starts from a learned potential's guess (PET-MAD or PET-OMat) where that lies near the starting structure, and from the starting structure too where the guess goes far. A few collinear magnetic orders are tried wherever a moment survives, and the relaxation keeps the starting symmetry unless such an order lowers it. All this is at 0 K, for perfectly ordered crystals, without zero-point energy, spin–orbit coupling, a Hubbard U or long-range dispersion forces."}, "structure": {"cell": {"a": 12.629}, "sites": [["Gd", "24c", 0.125, 0, 0.25], ["Ga", "16a", 0, 0, 0], ["Ga", "24d", 0.375, 0, 0.25], ["O", "96h", 0.0275, 0.0535, 0.6501]], "relaxed_in": "RPBE", "starting_structure": "a measured one from the Crystallography Open Database", "before_relaxation": {"space_group": "Ia-3d", "cell": {"a": 12.383}, "sites": [["Gd", "24c", 0.125, 0, 0.25], ["Ga", "16a", 0, 0, 0], ["Ga", "24d", 0.375, 0, 0.25], ["O", "96h", 0.0289, 0.0542, 0.6494]]}}, "values": {"volume_Å3_per_atom": 12.59, "density_g_per_cm3": 6.68, "formation_energy_eV_per_atom": -2.322, "band_gap_eV": 3.11, "least_direct_gap_eV": 3.11, "magnetic_order": "antiferromagnetic", "net_spin_moment_μB_per_formula_unit": 0.0, "largest_atomic_spin_moment_μB": 6.84}, "measured": ["Measured at an unlisted temperature: a = 12.383 Å (Sawada, Journal of Solid State Chemistry, 1997; COD 9013458). The relaxed volume is 6.1% larger. In the measured cell, the relaxed fractional coordinates put every atom within 0.03 Å of its measured place."], "notes_on_the_results": {"notes": ["Relaxed Gd₃Ga₅O₁₂: space group Ia-3d, 80 atoms in the primitive cell, 12.59 Å³ per atom, 6.68 g/cm³", "Neighbours: Gd has 8 O (4 at 2.40 and 4 at 2.53 Å). Ga1 has 6 O at 2.04 Å [GaO₆ octahedron, angles 85 to 95°]. Ga2 has 4 O at 1.89 Å [GaO₄ tetrahedron, angles 99 to 115°]. O has 2 Ga at 1.89 and 2.04 Å (128° apart) and 2 Gd at 2.40 and 2.53 Å. The shortest Gd–Ga distance is 3.16 Å, Ga–Ga 3.53 Å and Gd–Gd 3.87 Å.", "Formation energy: −2.322 eV per atom, from ferromagnetic hcp Gd (space group P6_3/mmc), α-Ga (space group Cmce) and O₂ molecules.", "Magnetism: undecided, since the lowest states are too close to rank with confidence. One has a net moment of 7.0 μB per formula unit, and the results here are for another, which is antiferromagnetic, with no net moment. Spins are opposed in 2/3 of the Gd–Gd pairs at 3.87 Å. The moments within atomic spheres, whose radii are about 0.4 of each atom's shortest bond and so grow with it, are Gd ±6.84 μB.", "This is the lowest state found from 22 collinear starts. On the structure relaxed from parallel spins, rougher runs with fewer k-points give the states these energies in meV per Gd, by the share of Gd–Gd pairs that are opposed: this order (2/3 at 3.87 Å, 1/3 at 5.91 Å, 2/3 at 6.31 Å and 2/3 at 7.06 Å), −0.8; 2/3 at 3.87 Å, 1/3 at 5.91 Å, all at 6.31 Å and half at 7.06 Å, −0.8; 2/3 at 3.87 Å, 5/12 at 5.91 Å, 2/3 at 6.31 Å and half at 7.06 Å, −0.8; 2/3 at 3.87 Å, half at 5.91 Å, 5/6 at 6.31 Å and half at 7.06 Å, −0.8; parallel, 0. With the full k-points, and relaxed only where that promised a gain, this state lies 0.8 meV per Gd below parallel spins. Relaxing this order promised next to no gain, so its structure is the one to which the parallel start relaxed. The gap depends on the order: in RPBE and on the same k-points, the other state, with a net moment of 7.0 μB per formula unit, has a gap that is 0.06 eV narrower. The list leaves out further states, from −0.8 up.", "Band gap (RPBE): 3.11 eV, direct, at Γ."]}, "run_times": {"this_calculation": ["The learned potential PET-OMat, first guess at the structure, which DFT may not use (80 atoms): 6 s on 4 vCPUs (AMD EPYC).", "RPBE single point, 23 runs (spin-polarised): from 35 s (80 atoms, 2×2×2 k-mesh, light settings) to 4.6 min (80 atoms, 4×4×4 k-mesh) on 16 vCPUs, summing to 33 min.", "RPBE single point, 5 runs (80 atoms, 2×2×2 k-mesh, spin-polarised, light settings): 2.2 to 3.5 min each on 4 vCPUs, summing to 14 min.", "RPBE relaxation (80 atoms, 3×3×3 k-mesh, spin-polarised, 6 steps): 3.1 min on 16 vCPUs (AMD EPYC).", "RPBE single point with band energies, 2 runs (80 atoms, 4×4×4 k-mesh, spin-polarised): 6.3 min (bands at 14 k-points) and 8.3 min (bands at 9 k-points) on 16 vCPUs (AMD EPYC).", "Together these used 15 vCPU-hours."]}}